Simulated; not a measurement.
{"material": "amorphous SiO₂/largely crystalline HfO₂ with an oxide layer of 75% Ag and 25% C", "family": "dipole layers between amorphous silica and largely crystalline hafnia", "design": {"dopant": "C", "codopant": "Ag", "share": 75}, "added_cations_1e14_per_cm2": {"Ag": 5.44, "C": 1.81}, "method": "Learned potentials made this structure. NEP89 quenched the two films, and PET-MAD relaxed them, and then, with every mass set to 25 u, melted the middle of the stack at 5000 K, held it at 3200 K for 4.5 ps, cooled it to 1400 K in 9 ps and then to 100 K, and relaxed it. r²SCAN at 500 eV (PAW, Γ point, dipole correction) then relaxed it for up to 12 steps, towards 0.12 eV/Å. Atoms tagged 0 stayed where the potentials put them, and those tagged 2 moved as one body. The undoped stacks' and crystalline oxides' values were calculated beforehand in the DFT code, with the same PAW files. A threshold shift is the vacuum step of a blank, which is the same stack with a layer of HfO₂, less this stack's. In trials with C alone, no chain of bonds joined the silica to the hafnia in 12 of 16 cells. The shift of such a cell is that of two separate faces with the oxide between them, and not of a bonded gate stack. About half of the carbon was free CO₂.", "check_against_measurements": "This method missed its check: for six elements, differences between mean shifts were 0.32 V off, where 0.25 was allowed and predicting no change gives 0.44. That supports a large change's direction, and not its size. The other quantities are unchecked. No measured shift was compared for Ag. No measured shift was compared for C.", "limits": "There is no silicon channel, gate metal or fixed charge, and the layer was put at the interface by hand. The potentials have no explicit long-range electrostatics. PET-MAD's energies favour large dipoles more than r²SCAN's do, so it probably exaggerates differences between layers. The slab's free faces can set its gap. The melt's height is fixed by an assumed volume for each oxide, which the added thickness mostly repeats.", "note": "This is one small glass. Its step scatters from glass to glass by 0.6 to 1.2 V, depending on the layer, so only the mean of many is a prediction. A state's shares are as the DFT code divides it among the atoms, and another division would give other shares.", "zero_of_the_shifts": "The blank only adds HfO₂ to HfO₂, which should shift nothing, yet its vacuum step lies 0.26 ± 0.05 V from that of the stack with no layer, for an unknown cause. So the zero of these shifts is unsure by about that much, and those from the blank were mostly more negative than the measured ones.", "threshold_shift_of_all_cells_V": {"mean": -0.906, "standard_error": 0.093, "cells": 125, "mean_from_the_stack_with_no_layer": -0.631}, "r2SCAN": {"vacuum_step_hafnia_less_silica_eV": -0.685, "slab_gap_eV": 2.279, "highest_filled_state_shares": {"O": 0.47, "Si": 0.0, "Hf": 0.04, "Ag": 0.48, "C": 0.0}, "lowest_empty_state_shares": {"O": 0.37, "Si": 0.02, "Hf": 0.03, "Ag": 0.57, "C": 0.01}, "threshold_shift_V": -1.318, "largest_force_left_eV_per_angstrom": 0.101, "dopants": {"Ag": {"effective_coordination_number": 3.36, "oxygen_bond_angstrom": 2.349, "share_of_its_oxygens_on_Si": 0.39, "share_of_its_oxygens_on_Hf": 0.67}, "C": {"effective_coordination_number": 2.9, "oxygen_bond_angstrom": 1.285, "share_of_its_oxygens_on_Si": 0.17, "share_of_its_oxygens_on_Hf": 0.33}}, "Si_O_Si_bridges": 45, "oxygens_on_one_Si": 6, "O_O_bonds": 0}, "structure_from_the_learned_potentials": {"cell_angstrom": [10.5, 10.5, 30.0], "elements": "O O Si O Si Si Si O O O O Si O O O O O O O Si O Si O Si O Si Si O O Si O Si O O O O O Si O O Si O Si Si O O Si O O O O Si Si O O O Si O Si O O O O O O O O Si O Si Si O Hf O O Hf O Hf O O Hf O Hf O O O O O Hf Hf O O Hf O O O O Hf O O Hf O O O O O O O Hf Hf O O O O Hf O Hf O Hf Hf O O Hf Hf Hf O O Hf O O Hf O Hf O O O O Hf O Hf O O O O Ag O Ag O Ag O O C C O Ag O Ag O Ag", "tags": "011100011011011010010101011011011011110001000101111110110001100010011101221111111222212112211211212112111122122121222221122211212222211122112121111111111111111", "positions_angstrom": [[1.367, 3.552, 9.443], [1.182, 5.207, 11.595], [6.908, 4.86, 9.915], [4.927, 4.848, 12.79], [2.68, 0.043, 7.648], [1.785, 3.06, 7.947], [7.221, 2.867, 6.332], [6.134, 9.617, 11.788], [0.472, 10.417, 12.081], [1.906, 1.447, 7.88], [7.727, 1.098, 11.329], [4.928, 8.682, 12.317], [5.672, 4.278, 9.035], [3.86, 7.618, 15.604], [5.655, 7.383, 12.985], [3.459, 10.0, 8.994], [1.967, 1.292, 13.72], [0.466, 3.497, 7.022], [2.461, 7.602, 8.974], [2.454, 2.559, 14.61], [6.526, 1.433, 5.931], [2.998, 8.15, 14.316], [8.234, 2.994, 7.684], [7.478, 10.041, 10.976], [9.153, 5.465, 6.954], [6.089, 5.92, 12.509], [0.597, 1.298, 12.888], [6.089, 9.77, 7.165], [7.563, 3.655, 10.775], [7.074, 2.494, 11.792], [8.081, 5.749, 9.273], [10.419, 9.148, 11.261], [0.58, 2.557, 11.824], [5.876, 3.805, 6.545], [3.894, 2.882, 13.895], [0.382, 7.729, 11.894], [6.287, 5.965, 10.928], [1.516, 3.684, 11.07], [10.291, 7.312, 8.267], [7.688, 7.738, 7.742], [4.943, 3.433, 7.856], [8.791, 9.177, 11.393], [8.811, 6.591, 8.075], [9.366, 3.856, 6.802], [3.839, 0.305, 6.5], [3.901, 8.331, 11.109], [5.399, 0.698, 6.897], [1.444, 3.81, 14.258], [0.146, 6.057, 13.899], [9.257, 4.138, 14.803], [3.95, 9.211, 13.477], [1.105, 6.477, 12.62], [0.279, 4.734, 14.921], [5.242, 8.067, 8.955], [7.237, 7.679, 16.25], [3.079, 3.422, 11.416], [3.756, 8.474, 9.526], [8.5, 3.417, 5.412], [6.584, 8.789, 8.332], [7.441, 5.516, 13.352], [7.501, 2.886, 13.307], [1.533, 9.385, 7.352], [3.312, 3.668, 7.645], [7.314, 9.8, 9.381], [8.253, 6.996, 20.569], [0.505, 9.265, 9.744], [5.182, 1.82, 8.087], [7.716, 4.161, 14.286], [8.836, 1.183, 15.989], [4.322, 3.382, 12.437], [1.046, 8.33, 8.53], [1.809, 8.906, 15.082], [8.404, 9.578, 23.053], [4.906, 0.514, 24.58], [9.884, 1.322, 14.036], [2.108, 1.474, 17.815], [1.45, 8.787, 20.819], [2.717, 8.837, 17.031], [8.523, 1.716, 20.356], [1.346, 10.204, 17.448], [10.203, 2.893, 20.358], [10.151, 5.446, 22.772], [1.399, 4.327, 23.057], [3.154, 0.19, 22.769], [3.152, 5.437, 22.762], [9.531, 9.285, 18.728], [10.154, 0.195, 22.761], [0.462, 1.898, 15.949], [1.253, 5.443, 18.295], [6.653, 6.913, 24.154], [1.401, 0.512, 24.582], [3.781, 8.606, 18.83], [4.727, 0.006, 19.16], [1.399, 2.954, 24.531], [3.424, 1.562, 19.591], [10.011, 4.142, 18.77], [4.898, 2.956, 24.535], [8.547, 5.504, 19.255], [3.151, 2.912, 22.575], [0.68, 5.113, 16.391], [6.78, 2.974, 20.383], [8.4, 5.766, 24.588], [1.73, 7.271, 17.688], [2.813, 5.775, 19.743], [2.418, 3.68, 18.362], [1.32, 3.993, 20.996], [10.152, 8.169, 22.574], [6.652, 8.167, 22.571], [6.517, 8.028, 20.454], [10.153, 6.916, 24.16], [4.902, 5.764, 24.576], [5.076, 6.771, 20.618], [10.154, 2.919, 22.574], [8.42, 4.216, 20.934], [3.153, 6.911, 24.15], [3.152, 8.163, 22.566], [10.154, 1.662, 24.155], [6.654, 0.194, 22.764], [6.653, 1.66, 24.159], [3.093, 3.477, 20.245], [3.841, 0.191, 17.391], [8.404, 0.512, 24.581], [1.402, 9.577, 23.053], [3.153, 1.66, 24.159], [10.074, 8.226, 20.365], [4.977, 3.881, 20.842], [8.402, 8.208, 24.527], [3.233, 7.626, 20.458], [4.902, 8.205, 24.524], [8.404, 2.954, 24.529], [4.902, 4.322, 23.056], [6.653, 5.442, 22.765], [8.403, 4.329, 23.059], [8.775, 6.482, 17.323], [6.272, 1.373, 19.266], [8.326, 9.516, 20.944], [1.405, 8.206, 24.526], [4.904, 9.576, 23.053], [4.888, 9.437, 20.968], [8.133, 0.07, 19.263], [1.405, 5.765, 24.583], [6.849, 6.799, 18.31], [6.648, 2.915, 22.578], [10.466, 6.459, 19.567], [8.813, 7.227, 14.701], [0.727, 1.653, 19.325], [4.968, 3.18, 16.249], [7.038, 4.118, 18.753], [10.268, 8.726, 16.595], [6.546, 9.399, 18.904], [2.512, 6.964, 13.269], [9.917, 1.473, 15.397], [7.604, 7.031, 17.258], [5.45, 2.433, 11.766], [4.882, 5.373, 18.512], [2.932, 2.383, 16.126], [5.26, 5.996, 15.652], [6.722, 4.261, 15.553], [8.051, 2.795, 17.251]]}, "structure_after_r2SCAN": {"cell_angstrom": [10.5, 10.5, 30.0], "elements": "O O Si O Si Si Si O O O O Si O O O O O O O Si O Si O Si O Si Si O O Si O Si O O O O O Si O O Si O Si Si O O Si O O O O Si Si O O O Si O Si O O O O O O O O Si O Si Si O Hf O O Hf O Hf O O Hf O Hf O O O O O Hf Hf O O Hf O O O O Hf O O Hf O O O O O O O Hf Hf O O O O Hf O Hf O Hf Hf O O Hf Hf Hf O O Hf O O Hf O Hf O O O O Hf O Hf O O O O Ag O Ag O Ag O O C C O Ag O Ag O Ag", "tags": "011100011011011010010101011011011011110001000101111110110001100010011101221111111222212112211211212112111122122121222221122211212222211122112121111111111111111", "positions_angstrom": [[1.367, 3.552, 9.443], [1.171, 5.18, 11.56], [6.91, 4.856, 9.92], [4.918, 4.804, 12.76], [2.68, 0.043, 7.648], [1.785, 3.06, 7.947], [7.221, 2.867, 6.332], [6.134, 9.584, 11.79], [0.473, 10.38, 12.06], [1.906, 1.447, 7.88], [7.723, 1.078, 11.318], [4.914, 8.664, 12.324], [5.672, 4.278, 9.035], [3.813, 7.557, 15.562], [5.618, 7.351, 12.979], [3.459, 10.0, 8.994], [1.938, 1.252, 13.694], [0.466, 3.497, 7.022], [2.461, 7.602, 8.974], [2.432, 2.516, 14.581], [6.526, 1.433, 5.931], [2.96, 8.103, 14.277], [8.234, 2.994, 7.684], [7.471, 10.021, 10.982], [9.153, 5.465, 6.954], [6.066, 5.895, 12.5], [0.575, 1.266, 12.856], [6.089, 9.77, 7.165], [7.561, 3.636, 10.758], [7.061, 2.472, 11.773], [8.081, 5.749, 9.273], [10.407, 9.119, 11.253], [0.565, 2.523, 11.788], [5.876, 3.805, 6.545], [3.879, 2.825, 13.865], [0.359, 7.686, 11.852], [6.284, 5.959, 10.92], [1.509, 3.658, 11.068], [10.291, 7.312, 8.267], [7.688, 7.738, 7.742], [4.943, 3.433, 7.856], [8.783, 9.15, 11.38], [8.811, 6.591, 8.075], [9.366, 3.856, 6.802], [3.839, 0.305, 6.5], [3.895, 8.332, 11.103], [5.399, 0.698, 6.897], [1.435, 3.774, 14.215], [0.139, 6.019, 13.855], [9.238, 4.11, 14.747], [3.925, 9.186, 13.474], [1.091, 6.444, 12.586], [0.262, 4.698, 14.873], [5.242, 8.067, 8.955], [7.149, 7.593, 16.179], [3.069, 3.387, 11.397], [3.756, 8.474, 9.526], [8.5, 3.417, 5.412], [6.584, 8.789, 8.332], [7.42, 5.493, 13.329], [7.468, 2.864, 13.285], [1.533, 9.385, 7.352], [3.312, 3.668, 7.645], [7.314, 9.8, 9.381], [8.176, 6.902, 20.508], [0.505, 9.265, 9.744], [5.182, 1.82, 8.087], [7.691, 4.138, 14.263], [8.78, 1.158, 15.905], [4.31, 3.34, 12.417], [1.046, 8.33, 8.53], [1.742, 8.824, 15.02], [8.328, 9.457, 22.983], [4.83, 0.392, 24.51], [9.842, 1.293, 13.967], [2.059, 1.38, 17.769], [1.374, 8.682, 20.743], [2.652, 8.759, 16.992], [8.446, 1.621, 20.294], [1.271, 10.125, 17.365], [10.126, 2.798, 20.282], [10.075, 5.325, 22.702], [1.323, 4.206, 22.987], [3.078, 0.069, 22.699], [3.076, 5.316, 22.692], [9.454, 9.19, 18.663], [10.078, 0.074, 22.691], [0.406, 1.878, 15.885], [1.185, 5.352, 18.256], [6.577, 6.792, 24.084], [1.325, 0.391, 24.512], [3.725, 8.517, 18.769], [4.669, -0.086, 19.097], [1.323, 2.833, 24.461], [3.361, 1.455, 19.543], [9.929, 4.051, 18.694], [4.822, 2.834, 24.465], [8.468, 5.419, 19.195], [3.075, 2.79, 22.505], [0.649, 5.066, 16.344], [6.709, 2.876, 20.316], [8.324, 5.645, 24.518], [1.668, 7.199, 17.678], [2.76, 5.666, 19.682], [2.326, 3.568, 18.321], [1.24, 3.895, 20.921], [10.076, 8.048, 22.504], [6.576, 8.046, 22.5], [6.443, 7.932, 20.39], [10.077, 6.795, 24.089], [4.827, 5.643, 24.506], [5.0, 6.683, 20.564], [10.078, 2.798, 22.504], [8.342, 4.12, 20.856], [3.077, 6.79, 24.08], [3.077, 8.042, 22.496], [10.078, 1.541, 24.085], [6.578, 0.073, 22.693], [6.578, 1.539, 24.089], [3.02, 3.372, 20.198], [3.78, 0.1, 17.331], [8.328, 0.391, 24.511], [1.326, 9.456, 22.982], [3.077, 1.539, 24.089], [9.996, 8.13, 20.298], [4.908, 3.776, 20.772], [8.326, 8.086, 24.457], [3.159, 7.525, 20.386], [4.826, 8.084, 24.454], [8.329, 2.833, 24.459], [4.826, 4.201, 22.986], [6.578, 5.321, 22.695], [8.327, 4.208, 22.989], [8.709, 6.396, 17.237], [6.206, 1.289, 19.188], [8.246, 9.416, 20.875], [1.329, 8.085, 24.455], [4.828, 9.455, 22.983], [4.81, 9.34, 20.894], [8.062, -0.024, 19.206], [1.329, 5.644, 24.513], [6.789, 6.717, 18.242], [6.572, 2.794, 22.508], [10.38, 6.367, 19.501], [8.759, 7.203, 14.628], [0.654, 1.548, 19.271], [4.928, 3.152, 16.255], [6.957, 4.038, 18.688], [10.201, 8.605, 16.534], [6.48, 9.309, 18.844], [2.511, 6.924, 13.204], [9.868, 1.449, 15.329], [7.536, 6.946, 17.182], [5.438, 2.406, 11.723], [4.823, 5.272, 18.463], [2.908, 2.316, 16.092], [5.205, 5.938, 15.636], [6.695, 4.221, 15.521], [7.979, 2.733, 17.184]]}, "run_times": ["melt and quench of 2 cells with the learned potential PET-MAD, 64 runs (159 atoms): 2,135 to 7,452 s each on 4 vCPUs (AMD EPYC, Intel Xeon).", "r²SCAN relaxation, 126 runs (159 atoms): 114 to 886 s each on 16 vCPUs (AMD EPYC, Intel Xeon).", "HSE06 single point, 4 runs (159 atoms): 567 to 666 s each on 16 vCPUs (AMD EPYC, Intel Xeon)."]}